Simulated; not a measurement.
{"formula": "Co3O3(PO4)", "space_group": "R3m", "property": "electronic permittivity and Born charges", "method": {"name": "HSE06 perturbation theory, with the ions held, on the structure from r²SCAN+U (U = 2.3 eV on Co), in its magnetic order", "program": "dft", "known_error": "In our tests of HSE06 on 15 magnetic insulators, beside four in which it gave no value or didn't finish, the electronic permittivity was typically 6% from the measured one, and no crystal's mean error was much over 10%, except in two compounds of Eu, whose values were 20 and 51% too high."}, "notes": ["The indices and the reflectance, at normal incidence, hold well below the gap and above the vibrations, and the polarisability is by Clausius and Mossotti's relation. A single permittivity is a mean over directions, and the single index and the reflectance follow from the mean electronic permittivity. The principal indices are listed lowest first, and the birefringence is their spread.", "Tensors have x along a and y in the plane of a and b, and a Born tensor is that of the atom at its site's listed position, with a row for each direction of the field. An element's sites are numbered in the structure's order.", "The remaining notes are on the crystal's structure and ground state.", "In our tests on oxides, the gap in r²SCAN with a U missed measured ones by 0.5 eV on average, and was about as often too wide as too narrow.", "r²SCAN+U can choose the wrong magnetic order, or give one to a crystal that really has none."], "caution": "Some of these results are doubtful; see the notes after them.", "structure": {"cell": {"a": 7.869, "c": 6.85}, "sites": [["Co", "9b", 0.1313, 0.8687, 0], ["P", "3a", 0, 0, 0.6018], ["O", "3a", 0, 0, 0.8346], ["O", "9b", 0.2097, 0.7903, 0.7883], ["O", "9b", 0.2258, 0.7742, 0.211]], "relaxed_in": "r²SCAN+U (U = 2.3 eV on Co)", "starting_structure": "a calculated one from the Open Quantum Materials Database"}, "values": {"electronic_permittivity": 5.09, "refractive_index": 2.26, "principal_refractive_indices": [2.177, 2.177, 2.404], "birefringence": 0.227, "reflectance_below_the_gap": 0.149, "electronic_polarisability_Å3_per_formula_unit": 16.9, "electronic_permittivity_tensor": [[4.74, 0, 0], [0, 4.74, 0], [0, 0, 5.78]], "born_charges_e": [{"site": "Co", "mean": 3.8, "tensor": [[3.66, -0.27, -0.67], [-0.27, 3.35, 0.39], [-0.87, 0.5, 4.39]]}, {"site": "P", "mean": 4.27, "tensor": [[4.14, 0, 0], [0, 4.14, 0], [0, 0, 4.52]]}, {"site": "O1", "mean": -2.32, "tensor": [[-1.74, 0, 0], [0, -1.74, 0], [0, 0, -3.49]]}, {"site": "O2", "mean": -2.46, "tensor": [[-2.13, -0.26, 1.13], [-0.26, -2.43, -0.65], [1.42, -0.82, -2.83]]}, {"site": "O3", "mean": -1.99, "tensor": [[-2.41, 0.67, -0.64], [0.67, -1.64, 0.37], [-0.82, 0.47, -1.9]]}]}, "ground_state": {"method": "r²SCAN+U", "program": "dft", "energy_above_hull_meV_per_atom": 69, "magnetic_order": "antiferromagnetic", "kind_of_order_is_decided_in_this_method": false}, "notes_on_the_results": {"notes": ["The structure's stability wasn't tested in HSE06. In r²SCAN+U a vibration at Γ is imaginary, at 71i cm⁻¹."]}, "run_times": {"this_property": ["HSE06 single point (22 atoms, 3×3×3 k-mesh, spin-polarised): 2.5 min on 16 vCPUs (Intel Xeon).", "HSE06 DFPT permittivity and Born charges with their ground state (22 atoms, 3×3×3 k-mesh, further k-points of its own for the field's response, spin-polarised): 5.1 min on 32 vCPUs (Intel Xeon).", "Together these used 3.4 vCPU-hours."]}}